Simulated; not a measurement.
{"formula": "Co2SiO4", "space_group": "Pnma", "property": "dielectric response", "method": {"name": "r²SCAN+U (U = 2.3 eV on Co) finite displacements for the vibrations and the Born charges, by forces and Berry phases, and HSE06 perturbation theory for the electronic permittivity, at 0 K, in its magnetic order", "program": "dft", "known_error": "In our tests of this method on magnetic insulators in which HSE06 gave a value, most of them with a U, the electronic permittivity was typically 5% from the measured one (12 crystals, whose mean errors reached 10%), and the static one typically 7% (15, many measured at room temperature, whose mean errors reached 21%)."}, "notes": ["Perturbation theory here doesn't take r²SCAN with spin, so the electronic permittivity is HSE06's, on the same structure.", "The indices and the reflectance, at normal incidence, hold well below the gap and above the vibrations, and the polarisability is by Clausius and Mossotti's relation. A single permittivity is a mean over directions, and the single index and the reflectance follow from the mean electronic permittivity. The principal indices are listed lowest first, and the birefringence is their spread.", "Tensors have x along a and y in the plane of a and b, and a Born tensor is that of the atom at its site's listed position, with a row for each direction of the field. An element's sites are numbered in the structure's order.", "The listed frequencies are harmonic, at Γ and transverse, with each degenerate set given once. Stability away from Γ wasn't calculated.", "The remaining notes are on the crystal's structure and ground state.", "In our tests on oxides, the gap in r²SCAN with a U missed measured ones by 0.5 eV on average, and was about as often too wide as too narrow.", "r²SCAN+U can choose the wrong magnetic order, or give one to a crystal that really has none."], "structure": {"cell": {"a": 10.265, "b": 6.027, "c": 4.799}, "sites": [["Co", "4a", 0, 0, 0], ["Co", "4c", 0.2207, 0.25, 0.4899], ["Si", "4c", 0.4039, 0.25, 0.9274], ["O", "4c", 0.0507, 0.25, 0.716], ["O", "4c", 0.408, 0.25, 0.2652], ["O", "8d", 0.165, 0.5343, 0.2806]], "relaxed_in": "r²SCAN+U (U = 2.3 eV on Co)", "starting_structure": "a measured one from the Crystallography Open Database"}, "values": {"static_permittivity": 8.07, "electronic_permittivity": 3.45, "ionic_permittivity": 4.63, "refractive_index": 1.86, "principal_refractive_indices": [1.824, 1.867, 1.878], "birefringence": 0.054, "reflectance_below_the_gap": 0.09, "electronic_polarisability_Å3_per_formula_unit": 7.96, "static_permittivity_tensor": [[8.68, 0, 0], [0, 7.83, 0], [0, 0, 7.71]], "electronic_permittivity_tensor": [[3.33, 0, 0], [0, 3.48, 0], [0, 0, 3.53]], "born_charges_e": [{"site": "Co1", "mean": 2.12, "tensor": [[1.86, -0.38, 0.06], [-0.36, 2.2, -0.16], [0.05, -0.09, 2.29]]}, {"site": "Co2", "mean": 2.31, "tensor": [[2.55, 0, 0.18], [0, 2.37, 0], [0.11, 0, 2.01]]}, {"site": "Si", "mean": 3.11, "tensor": [[2.71, 0, 0.02], [0, 3.05, 0], [-0.08, 0, 3.57]]}, {"site": "O1", "mean": -1.86, "tensor": [[-2.05, 0, 0.08], [0, -1.69, 0], [0.09, 0, -1.84]]}, {"site": "O2", "mean": -1.9, "tensor": [[-1.56, 0, -0.09], [0, -1.59, 0], [-0.1, 0, -2.55]]}, {"site": "O3", "mean": -1.88, "tensor": [[-1.75, 0.23, 0.05], [0.23, -2.16, 0.03], [-0.03, 0.13, -1.74]]}], "infrared_active_frequencies_cm-1": [110, 135, 152, 172, 177, 191, 192, 196, 205, 231, 250, 271, 280, 315, 321, 341, 347, 358, 361, 375, 452, 462, 467, 470, 496, 502, 551, 563, 824, 826, 856, 866, 918, 947, 952], "permittivity_that_each_adds": [0.01, 0.0, 0.0, 0.0, 0.08, 0.1, 0.01, 0.2, 0.18, 0.0, 0.34, 0.2, 0.68, 0.57, 0.45, 0.04, 0.02, 0.22, 0.02, 0.06, 0.02, 0.0, 0.32, 0.17, 0.01, 0.06, 0.25, 0.0, 0.02, 0.01, 0.15, 0.22, 0.06, 0.14, 0.01], "other_optical_frequencies_cm-1": [69, 121, 131, 131, 136, 162, 172, 175, 196, 203, 208, 230, 256, 269, 275, 276, 287, 295, 298, 301, 315, 324, 325, 330, 337, 379, 400, 404, 421, 442, 466, 508, 541, 551, 555, 577, 592, 818, 826, 843, 845, 871, 887, 894, 940, 950], "highest_polar_longitudinal_frequency_cm-1": 1034}, "measured": ["Measured on Co2SiO4 (Fd-3m): highest zone-centre phonon 838 cm⁻¹ (Raman).", "Measured on Co2SiO4 (beta (modified spinel), Imma): refractive index 1.91 (at 589 nm, least principal value).", "Measured on Co2SiO4 (beta (modified spinel), Imma): refractive index 1.95 (at 589 nm, greatest principal value).", "Measured on Co2SiO4 (beta (modified spinel), Imma): refractive index 1.93 (at 589 nm, middle principal value)."], "ground_state": {"method": "r²SCAN+U", "program": "dft", "energy_above_hull_meV_per_atom": 0, "magnetic_order": "antiferromagnetic"}, "notes_on_the_results": {"notes": ["Of the 4.63 that the ions add to the mean permittivity, 0.68 comes from the vibration at 280 cm⁻¹ (kinetic energy 61% Co and 30% O), 0.57 from that at 315 cm⁻¹ (43% O, 42% Co and 15% Si) and 0.45 from that at 321 cm⁻¹ (47% Co, 37% O and 16% Si). The lowest vibration that adds 0.1 or more is at 191 cm⁻¹ (93% Co), and adds 0.10. The polar vibrations' mean frequency, weighted by what each adds and taken over inverse squares, is 312 cm⁻¹. That leaves out those under 191 cm⁻¹, which together add only 0.09.", "The lowest optical vibration's kinetic energy is 60% Co, 27% O and 13% Si, and the highest one's 56% O and 44% Si.", "The structure's symmetry forbids piezoelectricity.", "For comparison, the crystal was relaxed again and calculated wholly in PBEsol, with a U of 3.32 eV on Co. Its volume there is 1.3% smaller. That gives a mean electronic permittivity of 4.12 and a static one of 8.90, with the lowest vibration at 51 cm⁻¹. That relaxation, and any run in PBEsol with phonons or Berry phases, count in this record's times, but not in its values."]}, "run_times": {"this_property": ["r²SCAN+U finite-difference Γ-point phonons with their ground state (28 atoms, 48 k-points, spin-polarised): 90 min on 16 vCPUs (AMD EPYC).", "r²SCAN+U single point with Berry-phase polarisation, 26 runs (28 atoms, 90 k-points, spin-polarised): 1.9 to 13 min each on 16 vCPUs, summing to 2.1 h.", "HSE06 single point (28 atoms, 18 k-points, spin-polarised): 6.1 min on 16 vCPUs (AMD EPYC).", "HSE06 DFPT permittivity and Born charges with their ground state (28 atoms, 18 k-points, spin-polarised): 22 min on 32 vCPUs (AMD EPYC).", "PBEsol+U single point, 2 runs (28 atoms, 36 k-points, spin-polarised): 39 to 50 s each on 4 vCPUs (AMD EPYC).", "PBEsol+U single point (28 atoms, 140 k-points, spin-polarised): 23 s on 16 vCPUs (AMD EPYC).", "PBEsol+U search for the lowest filling of the orbitals (28 atoms, 8 k-points, spin-polarised, light settings): 3.6 min on 4 vCPUs (AMD EPYC).", "PBEsol+U relaxation (28 atoms, 36 k-points, spin-polarised, 5 steps): 17 s on 16 vCPUs (AMD EPYC).", "PBEsol+U single point with band energies, 2 runs (28 atoms, 140 k-points, spin-polarised): 25 s (bands at 31 k-points) and 42 s (bands at 95 k-points) on 16 vCPUs (AMD EPYC).", "PBEsol+U DFPT Γ-point phonons, permittivity and Born charges with their ground state (28 atoms, 48 k-points, 192-point k-mesh for the field's response in a reduced basis, spin-polarised): 80 min on 16 vCPUs (AMD EPYC).", "Together these used 94 vCPU-hours."]}}